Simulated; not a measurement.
{"formula": "Tl2CuCo3F12", "space_group": "P1", "property": "electric field gradients and quadrupole couplings", "method": {"name": "r²SCAN+U (U = 2.3 eV on Co)", "program": "dft", "known_error": "In our tests on 74 crystals, none a known magnet or with a U, 83 quadrupole couplings lay typically 10% from the measured ones, but small ones can be far off, and in four salts with nearly degenerate d orbitals Fe's Mössbauer splittings were mostly 1.6 to 3 times too large."}, "notes": ["The gradients are for atoms at rest. Vzz is the tensor's principal value of largest size. A coupling is the size of eQVzz/h, for the isotope's tabulated quadrupole moment Q (Stone, IAEA, INDC(NDS)-0833, 2021). A site's number counts its element's sites in the structure's order.", "Spin–orbit coupling is left out, which can move the gradients at and beside Tl. In our tests it moved some heavy elements' by next to nothing, and Bi's in Bi₂Se₃ by over half.", "We haven't compared a gradient at Tl1 and Tl2 with measurement, so the known error doesn't cover it.", "The gradients are those of the magnetic state, whose order, uneven filling of the orbitals or slight distortion can give a site a gradient or an asymmetry that the structure's symmetry forbids. Where it makes a site's atoms differ, the largest is given. An NQR line leaves out the hyperfine field of that order, which would split it.", "The remaining notes are on the crystal's structure and ground state.", "r²SCAN+U can choose the wrong magnetic order, or give one to a crystal that really has none.", "With a U, an order of the d orbitals can distort a crystal far more than it really does."], "caution": "The crystal's structure or ground state is in some doubt; see the notes after the results.", "structure": {"cell": {"a": 7.175, "b": 7.193, "c": 7.346, "alpha": 91.12, "beta": 118.41, "gamma": 119.23}, "sites": [["Tl", "1a", 0, 0, 0], ["Tl", "1a", 0.4967, 0.7329, 0.2544], ["Cu", "1a", 0.341, 0.487, 0.6644], ["Co", "1a", 0.3446, 0.9933, 0.6651], ["Co", "1a", 0.843, 0.4829, 0.6604], ["Co", "1a", 0.846, 0.4887, 0.1664], ["F", "1a", 0.0808, 0.4175, 0.3095], ["F", "1a", 0.0943, 0.824, 0.7221], ["F", "1a", 0.114, 0.4264, 0.7498], ["F", "1a", 0.1145, 0.8078, 0.3582], ["F", "1a", 0.2132, 0.1764, 0.5849], ["F", "1a", 0.4737, 0.8039, 0.742], ["F", "1a", 0.5815, 0.1791, 0.9715], ["F", "1a", 0.5941, 0.57, 0.6008], ["F", "1a", 0.5966, 0.1564, 0.6103], ["F", "1a", 0.6399, 0.5921, 0.0176], ["F", "1a", 0.7062, 0.4248, 0.3427], ["F", "1a", 0.9851, 0.5815, 0.9834]], "relaxed_in": "r²SCAN+U (U = 2.3 eV on Co)", "starting_structure": "a calculated one from the Alexandria database"}, "values": {"sites": {"Tl1": {"Vzz_1e21_V_per_m2": -2.7, "asymmetry": 0.75}, "Tl2": {"Vzz_1e21_V_per_m2": 5.85, "asymmetry": 0.06}, "Cu": {"Vzz_1e21_V_per_m2": -18.7, "asymmetry": 0.18, "Vzz_axis": "at 87° to its shortest bond (to F)", "isotope": "63Cu", "quadrupole_coupling_size_MHz": 99.7, "highest_NQR_line_MHz": 50.1}, "Co1": {"Vzz_1e21_V_per_m2": 19.7, "asymmetry": 0.29, "isotope": "59Co", "quadrupole_coupling_size_MHz": 200, "highest_NQR_line_MHz": 42.4}, "Co2": {"Vzz_1e21_V_per_m2": 9.04, "asymmetry": 0.42, "isotope": "59Co", "quadrupole_coupling_size_MHz": 91.8, "highest_NQR_line_MHz": 19.3}, "Co3": {"Vzz_1e21_V_per_m2": 16.6, "asymmetry": 0.25, "isotope": "59Co", "quadrupole_coupling_size_MHz": 169, "highest_NQR_line_MHz": 35.9}, "F1": {"Vzz_1e21_V_per_m2": 7.7, "asymmetry": 0.37}, "F2": {"Vzz_1e21_V_per_m2": 8.74, "asymmetry": 0.45}, "F3": {"Vzz_1e21_V_per_m2": 10.6, "asymmetry": 0.43}, "F4": {"Vzz_1e21_V_per_m2": 10.4, "asymmetry": 0.27}, "F5": {"Vzz_1e21_V_per_m2": 12.2, "asymmetry": 0.27}, "F6": {"Vzz_1e21_V_per_m2": 10.8, "asymmetry": 0.46}, "F7": {"Vzz_1e21_V_per_m2": 11.5, "asymmetry": 0.09}, "F8": {"Vzz_1e21_V_per_m2": 8.7, "asymmetry": 0.43}, "F9": {"Vzz_1e21_V_per_m2": 10.2, "asymmetry": 0.34}, "F10": {"Vzz_1e21_V_per_m2": 7.18, "asymmetry": 0.31}, "F11": {"Vzz_1e21_V_per_m2": 9.39, "asymmetry": 0.41}, "F12": {"Vzz_1e21_V_per_m2": 7.1, "asymmetry": 0.3}}}, "ground_state": {"method": "r²SCAN+U", "program": "dft", "energy_above_hull_meV_per_atom": 51, "magnetic_order": "antiferromagnetic", "kind_of_order_is_decided_in_this_method": false}, "notes_on_the_results": {"notes": ["By Löwdin's projections, Cu's d orbitals hold 9.14 electrons, and dxy + dx²−y² − (dxz + dyz)/2 − dz² is −0.66, with z along the axis of Vzz. These counts move charge from anions to cations, so they compare only between sites with like neighbours, and to about 0.03 electron. A positive imbalance makes Vzz more positive, but uneven p orbitals, which aren't counted, often outweigh it.", "The remaining notes are on the crystal's structure and ground state.", "The crystal's relaxation began in space group R-3m with 18 atoms in the primitive cell, and didn't keep that symmetry.", "The magnetic order is undecided, since the order that was lowest in rougher runs has no final run on this structure.", "The pattern of the opposed spins is in doubt, since the order that was lowest in rougher runs seems to lack a change of structure by which the ground state gained.", "The electrons with a U may settle in several states, and this is the lowest that a search found in this cell.", "The crystal has moments on Cu, which has no U, and in our tests on such compounds the gap in r²SCAN+U was typically a third of HSE06's."]}, "run_times": {"this_property": ["r²SCAN+U single point with electric field gradients (36 atoms, 90 k-points, spin-polarised): 8.2 min on 16 vCPUs (Intel Xeon).", "r²SCAN+U single point (36 atoms, 90 k-points, spin-polarised): 22 min on 16 vCPUs (Intel Xeon).", "Together these used 8.1 vCPU-hours."]}}